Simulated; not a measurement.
{"formula": "LiSb3O4Br2", "space_group": "Amm2", "property": "band gap under pressure", "method": {"name": "r²SCAN, from cells of slightly less and more volume with the shape and atoms relaxed, at 0 K", "program": "dft", "known_error": "In our tests of r²SCAN on nine mostly stiff crystals without moments, the gap's dE/d ln V was on average 1.0 eV from the measured one and its dE/dP 7 meV per GPa, though a soft crystal's error per GPa can be many times that."}, "notes": ["The slopes leave out spin–orbit coupling, which can change them.", "The remaining notes are on the crystal's structure and ground state.", "The gap in r²SCAN is typically 20 to 30% too narrow, by our tests."], "structure": {"cell": {"a": 5.343, "b": 5.354, "c": 12.328}, "sites": [["Li", "2a", 0, 0, 0], ["Sb", "2a", 0, 0, 0.3489], ["Sb", "2b", 0.5, 0, 0.5257], ["Sb", "2b", 0.5, 0, 0.8504], ["O", "8f", 0.2562, 0.243, 0.4358], ["Br", "2a", 0, 0, 0.6922], ["Br", "2b", 0.5, 0, 0.1808]], "relaxed_in": "r²SCAN", "starting_structure": "a calculated one, made by putting other elements into a structure from the Materials Project or the Crystallography Open Database and relaxing it with the learned potential PET-OMat"}, "values": {"gap_slope_with_pressure_meV_per_GPa": -26.5, "gap_slope_with_log_volume_eV": 1.24, "least_direct_gap_slope_with_log_volume_eV": -1.43, "hydrostatic_bulk_modulus_GPa": 46.8}, "ground_state": {"method": "r²SCAN", "program": "dft", "energy_above_hull_meV_per_atom": 20, "band_gap_eV": 2.03, "band_gap_with_spin_orbit_eV": 1.96, "magnetic_order": "none"}, "notes_on_the_results": {"notes": ["With 2% less and more volume (steps of 0.02 in ln V), and the shape and atoms relaxed, the pressure changes by +1.01 and −0.86 GPa, which is a bulk modulus of 46.8 GPa. Each 1% of volume changes a by 0.16%, b by 0.17% and c by 0.67%.", "The r²SCAN gap changes by −22 meV when squeezed and by +28 meV when stretched, so dE/d ln V is 1.24 eV and dE/dP is −26.5 meV per GPa.", "The least direct gap changes by +25 meV when squeezed and by −32 meV when stretched, so its dE/d ln V is −1.43 eV and its dE/dP is 30.6 meV per GPa."]}, "run_times": {"this_property": ["r²SCAN relaxation in a fixed cell, 6 runs (10 atoms, 200 k-points): from 8 s (1 step) to 26 s (6 steps) on 16 vCPUs (Intel Xeon), summing to 92 s.", "r²SCAN single point with band energies, 3 runs (10 atoms, 75 k-points): from 16 s (bands at 48 k-points) to 17 s (bands at 49 k-points) on 4 vCPUs (Intel Xeon), summing to 49 s.", "Together these used 28 vCPU-minutes."]}}